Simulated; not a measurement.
{"formula": "Zn3P2", "space_group": "P4_2/nmc", "property": "relaxed structure and ground state", "method": {"name": "MS2", "program": "VASP 6.6.1", "in_general": "The crystal is relaxed with density functional theory in VASP, a plane-wave PAW code, using MS2, a meta-GGA functional, with spin. DFT starts from a learned potential's guess (PET-MAD or PET-OMat) where that lies near the starting structure, and from the starting structure too where the guess goes far. A few collinear magnetic orders are tried wherever a moment survives, and the relaxation keeps the starting symmetry unless such an order lowers it. All this is at 0 K, for perfectly ordered crystals, without zero-point energy, spin–orbit coupling, a Hubbard U or long-range dispersion forces. VASP gives the energies, forces and stresses, and our own optimiser moves the atoms and the cell, with the stress corrected for the finite cutoff. In our tests, runs on one structure settled in states up to 0.17 eV per atom apart, and volumes were up to 8% too small."}, "values": {"volume_Å3_per_atom": 18.05, "density_g_per_cm3": 4.75, "formation_energy_eV_per_atom": -0.11, "band_gap_eV": 0.53, "least_direct_gap_eV": 0.53, "magnetic_order": "none"}, "structure": {"origin_choice": 2, "cell": {"a": 8.009, "c": 11.255}, "sites": [["Zn", "8g", 0.25, 0.0301, 0.1361], ["Zn", "8g", 0.25, 0.5021, 0.3954], ["Zn", "8g", 0.25, 0.53, 0.8598], ["P", "4c", 0.75, 0.25, 0.0016], ["P", "4d", 0.25, 0.25, 0.4966], ["P", "8f", 0.0022, 0.9978, 0.25]], "relaxed_in": "MS2", "starting_structure": "a measured one from the Crystallography Open Database", "before_relaxation": {"space_group": "P4_2/nmc", "origin_choice": 2, "cell": {"a": 8.078, "c": 11.397}, "sites": [["Zn", "8g", 0.25, 0.0325, 0.1334], ["Zn", "8g", 0.25, 0.5033, 0.3962], ["Zn", "8g", 0.25, 0.5324, 0.8568], ["P", "4c", 0.75, 0.25, 0.0029], ["P", "4d", 0.25, 0.25, 0.4943], ["P", "8f", 0.0043, 0.9957, 0.25]]}}, "measured": ["Measured at an unlisted temperature: a = 8.078 Å and c = 11.397 Å (Zhurnal Strukturnoi Khimii 45, 889, 2004; COD 1539991). The relaxed volume is 2.9% smaller. In the measured cell, the relaxed fractional coordinates put every atom within 0.04 Å of its measured place."], "notes_on_the_results": {"notes": ["Relaxed Zn₃P₂: space group P4_2/nmc, 40 atoms in the primitive cell, 18.05 Å³ per atom, 4.75 g/cm³", "Neighbours: Zn1 has 4 P (1 at 2.36, 2 at 2.38 and 1 at 2.73 Å) and 3 Zn (1 at 2.93 and 2 at 3.02 Å) [ZnP₄ tetrahedron, uneven bonds, angles 103 to 116°]. Zn2 has 4 P (2 at 2.32 and 2 at 2.57 Å) and 5 Zn (1 at 2.93, 2 at 3.02 and 2 at 3.04 Å) [ZnP₄ tetrahedron, uneven bonds, angles 101 to 120°]. Zn3 has 4 P (1 at 2.35, 2 at 2.38 and 1 at 2.72 Å) and 2 Zn at 3.04 Å [ZnP₄ tetrahedron, uneven bonds, angles 102 to 116°]. P1 has 6 Zn (2 at 2.32, 2 at 2.35 and 2 at 2.73 Å). P2 has 6 Zn (2 at 2.32, 2 at 2.36 and 2 at 2.72 Å). P3 has 6 Zn (4 at 2.38 and 2 at 2.57 Å).", "Formation energy: −0.110 eV per atom, from hcp Zn (space group P6_3/mmc) and black P (space group Cmce; measured enthalpies start from red P or else from white P, which lies higher).", "Magnetism: no moments survive from a start with parallel spins.", "Band gap (MS2): 0.53 eV, direct, at Γ."]}, "run_times": {"this_calculation": ["The learned potential PET-MAD, first guess at the structure, which DFT may not use (40 atoms): 10 s on 4 vCPUs (AMD EPYC).", "VASP, MS2 single point, 3 runs (40 atoms): from 10 min (32 k-points) to 19 min (36 k-points) on 16 vCPUs, summing to 42 min.", "The learned potential PET-OMat, finite-difference Hessian to precondition DFT's relaxation (40 atoms): 13 s on 4 vCPUs (Intel Xeon).", "VASP, MS2 relaxation (40 atoms, 18 k-points, 5 steps): 40 min on 16 vCPUs (Intel Xeon).", "VASP, MS2 single point with band energies (40 atoms, 36 k-points, bands at 60 k-points): 79 min on 16 vCPUs (Intel Xeon).", "Together these used 43 vCPU-hours."]}}